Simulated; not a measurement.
{"formula": "AuPI3", "space_group": "P-1", "property": "Mössbauer parameters", "of": {"nucleus": "197Au"}, "method": {"name": "r²SCAN+rVV10", "program": "dft", "known_error": "Those of linear gold(I) were 11 to 38% too small, and those of square-planar gold(III) up to 1.9 mm/s off, most of all where the measured one is near zero."}, "notes": ["Spin–orbit coupling is left out, which can move the gradients at and beside Au and I. In our tests it moved some heavy elements' by next to nothing, and Bi's in Bi₂Se₃ by over half.", "The remaining notes are on the crystal's structure and ground state.", "With spin–orbit coupling a gap in r²SCAN+rVV10 is usually too narrow, so it needn't be nearer the real one than the gap without."], "caution": "The crystal's structure or ground state is in some doubt; see the notes after the results.", "values": {"sites": {"Au": {"isomer_shift_mm_per_s": null, "quadrupole_splitting_mm_per_s": 2.12, "Vzz_1e21_V_per_m2": 19.4, "asymmetry": 0.44, "Vzz_axis": "at 68° to its shortest bond (to P)"}}}, "structure": {"cell": {"a": 4.157, "b": 9.291, "c": 9.294, "alpha": 72.5, "beta": 79.69, "gamma": 80.3}, "sites": [["Au", "2i", 0.0371, 0.2893, 0.1038], ["P", "2i", 0.3281, 0.4831, 0.9326], ["I", "2i", -0.0004, 0.7797, 0.5107], ["I", "2i", 0.3715, 0.6328, 0.2946], ["I", "2i", 0.4179, 0.914, 0.8257]], "relaxed_in": "r²SCAN+rVV10", "starting_structure": "a calculated one from the Alexandria database"}, "ground_state": {"method": "r²SCAN+rVV10", "program": "dft", "energy_above_hull_meV_per_atom": 42, "magnetic_order": "none"}, "notes_on_the_results": {"notes": ["The parameters are for atoms at rest. Velocities are for the γ ray of 77.3 keV. The splitting has the sign of eQVzz, for the ground level's tabulated quadrupole moment Q of +547 mb (Stone, IAEA, INDC(NDS)-0833, 2021).", "At Au the isomer shift comes out as +1.91 mm/s.", "By Löwdin's projections in the DFT code, Au's d orbitals hold 9.52 electrons, and dxy + dx²−y² − (dxz + dyz)/2 − dz² is −0.25, with z along the axis of Vzz. These counts move charge from anions to cations, so they compare only between sites with like neighbours, and to about 0.03 electron. A positive imbalance makes Vzz more positive, but uneven p orbitals, which aren't counted, often outweigh it.", "The isomer shift is against a source in Pt, from the density at the nucleus by a straight line that is fitted to the measured shifts of 12 sites. It misses those by nearly a fifth of their range, so the shift isn't given as a value.", "The remaining notes are on the crystal's structure and ground state.", "The crystal's relaxation moved far from the starting structure.", "In our tests on compounds of Rh, Ir, Pd, Pt or Au with oxygen or a halogen, so narrow a gap in r²SCAN+rVV10 was typically 45 to 65% narrower than HSE06's, which may itself be too wide."]}, "run_times": {"this_property": ["r²SCAN+rVV10 single point with electric field gradients (10 atoms, 112 k-points): 60 s on 4 vCPUs (Intel Xeon).", "r²SCAN+rVV10 single point (10 atoms, 112 k-points): 22 s on 16 vCPUs (Intel Xeon).", "Together these used 9.9 vCPU-minutes."]}}